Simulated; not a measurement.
{"formula": "KNa3Au2Sb2", "space_group": "Pm", "property": "refractive index and optical absorption", "method": {"name": "r²SCAN+rVV10 by independent particles, moved to HSE06's gap, without excitons, local fields, phonons or spin–orbit coupling", "program": "dft", "known_error": "In our tests on 54 crystals with direct gaps over 1.2 eV, it missed the refractive index measured below the gap by 3% on average, while Abbe numbers were about a quarter too high, and absorption near the edge was often only half the measured."}, "notes": ["If p, d or f levels of Au and Sb form a band edge, spin–orbit coupling mixes them, which can brighten a weak or forbidden transition, though not one that parity forbids, and can shrink the spread between polarisations.", "Coordinates of k are in the reciprocal axes of the conventional cell.", "The remaining notes are on the crystal's structure and ground state.", "Without spin–orbit coupling, a narrow gap in r²SCAN+rVV10 of a compound of Sb, Te, Hg or Tl can be too wide as well as too narrow.", "With spin–orbit coupling a gap in r²SCAN+rVV10 is usually too narrow, so it needn't be nearer the real one than the gap without."], "caution": "Some of these results are doubtful; see the notes after them.", "structure": {"cell": {"a": 5.863, "b": 5.923, "c": 6.429, "beta": 103.01}, "sites": [["K", "1a", 0, 0, 0], ["Na", "1a", 0.3685, 0, 0.6616], ["Na", "1b", 0.071, 0.5, 0.3189], ["Na", "1b", 0.699, 0.5, 0.6452], ["Au", "2c", 0.5422, 0.2531, 0.1614], ["Sb", "1a", 0.8106, 0, 0.4618], ["Sb", "1b", 0.2622, 0.5, 0.8605]], "relaxed_in": "r²SCAN+rVV10", "starting_structure": "a calculated one from the Open Quantum Materials Database"}, "values": {"refractive_index_at_long_wavelengths": 3.4, "electronic_permittivity": 11.6, "refractive_index_at_589_nm": 3.94, "refractive_index_at_589_nm_by_polarisation": {"along b": 2.92, "at 34° from a": 3.1, "at 47° from c": 5.45}, "birefringence_at_long_wavelengths": 1.279, "birefringence_at_589_nm": 2.529, "abbe_number": null, "onset_of_direct_absorption_at_1_per_μm_eV": 1.22, "onset_above_band_gap_eV": 0.45, "onset_of_direct_absorption_at_10_per_μm_eV": 1.42, "direct_absorption_at_589_nm_per_μm": 24, "efficiency_of_an_ideal_solar_cell_0.5_μm_thick_by_direct_absorption_percent": 18.3}, "ground_state": {"method": "r²SCAN+rVV10", "program": "dft", "energy_above_hull_meV_per_atom": 18, "magnetic_order": "none"}, "notes_on_the_results": {"notes": ["Every transition is moved up by 0.18 eV, which makes the least direct gap 1.04 eV, as in HSE06. The band gap in HSE06 is 0.77 eV, and without phonons nothing is absorbed between the two.", "The transition across r²SCAN+rVV10's least direct gap, at the zone-boundary point k = (0.5, 0, −0.5), is weak: its Kane energy 2|p|²/m is 0.65 eV, as a mean over polarisations. The first transition at that point whose mean Kane energy is 1 eV or more lies 0.45 eV higher.", "Some polarisation reaches 1 per μm at 1.07 eV, and at 1.46 eV all of them do, a spread of 0.39 eV. The first polarisation lies at 32° from c and the last nearly perpendicular to the bc plane, 65° apart.", "Up to 8 eV, the mean ε₂, smoothed by 0.1 eV, has peaks of 12 at 1.6 eV and 16 at 2.5 eV.", "Light of 589 nm lies above the direct gap, so the index there is the real part of a complex one, which we haven't tested and which can change fast with the wavelength. The mean index rises by 0.1065 from 656 to 486 nm, for an Abbe number of 27.7, which doesn't count, since the crystal absorbs at or near those wavelengths.", "Sunlight (AM1.5G) offers 56.2 mA/cm² above the band gap of 0.77 eV, of which a film 500 nm thick on a mirror, with no reflection at its front, absorbs 41.1 by direct transitions. With only the radiative loss of a perfect absorber with that gap, a film's efficiency would be 18.3%.", "Spin–orbit coupling, which is left out, narrows the least direct gap by 0.10 eV, and may move the onsets by as much.", "The onsets share the error of HSE06's gap. In our tests on 27 semiconductors to which it gave under 1 eV, HSE06 missed the measured gap by 0.2 eV on average."]}, "run_times": {"this_property": ["HSE06 single point with band energies (8 atoms, 72 k-points, bands at 5 k-points): 18 s on 16 vCPUs (Intel Xeon).", "r²SCAN+rVV10 single point with independent-particle optics (8 atoms, 150 k-points, 75-point k-mesh for the optics, 92 bands, k·p interpolation between the k-points): 2.5 min on 4 vCPUs (Intel Xeon).", "r²SCAN+rVV10 single point with independent-particle optics (8 atoms, 150 k-points, 1 k-point for the optics, 13 empty bands): 1.7 min on 4 vCPUs (Intel Xeon).", "Together these used 21 vCPU-minutes."]}}